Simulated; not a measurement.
{"formula": "Sc4P2Se", "space_group": "R-3m", "property": "electric field gradients and quadrupole couplings", "method": {"name": "r²SCAN", "program": "dft", "known_error": "These runs use the DFT code's usual PAW data, as the ground state did."}, "notes": ["The gradients are for atoms at rest. Vzz is the tensor's principal value of largest size. A coupling is the size of eQVzz/h, for the isotope's tabulated quadrupole moment Q (Stone, IAEA, INDC(NDS)-0833, 2021). A site's number counts its element's sites in the structure's order.", "The gradients are those of the magnetic state, whose order, uneven filling of the orbitals or slight distortion can give a site a gradient or an asymmetry that the structure's symmetry forbids. Where it makes a site's atoms differ, the largest is given. An NQR line leaves out the hyperfine field of that order, which would split it.", "The remaining notes are on the crystal's structure and ground state.", "r²SCAN can give a metal moments that are too large, or that the real one lacks, and can choose the wrong order."], "caution": "Some of these results are doubtful; see the notes after them.", "values": {"sites": {"Sc1": {"Vzz_1e21_V_per_m2": -0.7, "asymmetry": 0.0, "Vzz_axis": "along c", "isotope": "45Sc", "quadrupole_coupling_size_MHz": 3.72, "highest_NQR_line_MHz": 0.797}, "Sc2": {"Vzz_1e21_V_per_m2": 0.14, "asymmetry": 0.0, "Vzz_axis": "along c", "isotope": "45Sc", "quadrupole_coupling_size_MHz": 0.767, "highest_NQR_line_MHz": 0.164}, "P": {"Vzz_1e21_V_per_m2": 0.53, "asymmetry": 0.0}, "Se": {"Vzz_1e21_V_per_m2": 2.4, "asymmetry": 0.0}}}, "structure": {"cell": {"a": 3.73, "c": 36.287}, "sites": [["Sc", "6c", 0, 0, 0.1282], ["Sc", "6c", 0, 0, 0.2853], ["P", "6c", 0, 0, 0.4213], ["Se", "3a", 0, 0, 0]], "relaxed_in": "r²SCAN", "starting_structure": "a calculated one from the Alexandria database"}, "ground_state": {"method": "r²SCAN", "program": "dft", "energy_above_hull_meV_per_atom": 71, "magnetic_order": "antiferromagnetic"}, "notes_on_the_results": {"notes": ["At P and Se, a coarser mesh of k-points may change the gradient by up to a quarter, or by 0.04 × 10²¹ V/m² where it is small."]}, "run_times": {"this_property": ["r²SCAN single point with electric field gradients (14 atoms, 784 k-points, spin-polarised): 44 s on 16 vCPUs (Intel Xeon).", "r²SCAN single point with electric field gradients on a coarser k-mesh as a check (14 atoms, 338 k-points, spin-polarised): 1.9 min on 4 vCPUs (Intel Xeon).", "Together these used 19 vCPU-minutes."]}}